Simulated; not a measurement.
{"material": "amorphous Ge₂₂Sb₁₂Se₆₆", "family": "selector and phase-change alloys", "design": {"base": "Se", "second": "Sb", "second_percent": 12, "third": "Ge", "third_percent": 22, "fourth": null, "fourth_percent": 0}, "nominal_atomic_percent": {"Ge": 22.0, "Sb": 12.0, "Se": 66.0}, "method": "One cell of this glass, which learned potentials quenched from the melt and DFT then relaxed. One cell's values scatter about the glass's. The melts were cooled under a load, which was chosen to bring six trial glasses near their measured densities. So fast a quench leaves more disorder than a real glass has, and the composition may really crystallise or unmix. VASP then calculated the cells in r²SCAN+rVV10 at one k-point, without spin. A cell counts as relaxed if no force is over 0.15 eV/Å. A learned potential proposes how the ions follow a strain or a field, and directions in which it slides are pinned. That can leave one cell's modulus a fifth too high. The moduli are Voigt's averages, an upper bound. Neighbours are counted within 0.4 Å of the sum of their covalent radii but not across four-membered rings, and their means are over the atoms. The mean bond length averages each kind of bond's median. The formation energy is from the elements' crystals and molecules, whose runs had their own cutoff and k-meshes, with no correction. The electrons' responses are plain r²SCAN's. The spectrum is of independent electrons on a finer mesh, with the empty bands raised by HSE06's shift. Tauc's line is fitted where α is 100,000 to 400,000 per cm. The index is at 1550 nm, from that spectrum alone. The index leaves out the defects' absorption, below the Tauc gap or under 0.25 eV in r²SCAN. A nearly gapless cell's index can be a fifth from the others'.", "check_against_measurements": {"summary": "Against measurements on chalcogenide films and glasses, this method's mean error, and its root-mean-square error in a change, were: density 3% low and 4% (32 cases, and 1 with no value); Young's modulus 14% low and 20% (32 cases); index 7% high and 11% (18 cases); dielectric constant κ 4% high and 24% (8 cases, and 2 with no value); Tauc gap 22% low and 29% (27 cases). Over amorphous materials of all sorts, they were 1% high and 2% for 50 bond lengths, and 1% high and 13% for 53 coordination numbers. Between like materials the Tauc gap did no better than predicting no change. There were too few cases to judge dielectric constant κ. No formation energy or thermal conductivity was compared.", "properties": {"density": {"bar": "met", "least_change_taken_as_resolved": "10%"}, "Young's modulus": {"bar": "missed, with an error in a change of 20%, against a bar of 13% and 44% for predicting no change", "least_change_taken_as_resolved": "22%"}, "refractive index": {"bar": "missed, with an error in a change of 11%, against a bar of 3.5% and 22% for predicting no change", "least_change_taken_as_resolved": "13%"}, "mean bond length": {"bar": "missed, with an error in a change of 2.7% among films, against a bar of 2% and 22% for predicting no change", "least_change_taken_as_resolved": "4%"}, "mean coordination number": {"bar": "missed, with an error in a change of 13% (15% among films), against a bar of 10% and 69% for predicting no change", "least_change_taken_as_resolved": "17%"}}, "failed": {"Tauc gap, between like materials": "an error in a change of 29%, against a bar of 9% and 24% for predicting no change"}}, "atoms_in_the_cell": {"Ge": 22, "Sb": 12, "Se": 66}, "density_g_per_cm3": 4.408, "youngs_modulus_gpa": 15.641, "mean_coordination": 2.56, "mean_bond_length_angstrom": 2.447, "formation_energy_ev_per_atom": -0.199, "bulk_modulus_gpa": 12.277, "shear_modulus_gpa": 6.073, "failures": [], "structure_from_the_learned_potential": {"cubic_cell_side_angstrom": 14.532, "positions_angstrom": {"Ge": [[4.654, 7.049, 3.342], [11.504, 10.499, 13.932], [5.249, 9.037, 11.102], [7.482, 6.538, 1.108], [11.508, 6.892, 0.757], [1.795, 5.343, 4.777], [3.887, 12.85, 14.458], [9.828, 6.234, 7.854], [8.248, 3.141, 8.682], [12.718, 9.585, 2.627], [1.959, 4.637, 9.359], [11.601, 13.219, 12.763], [9.546, 1.201, 11.281], [13.275, 1.409, 0.189], [0.06, 14.151, 7.291], [0.802, 11.321, 4.946], [8.289, 8.358, 9.514], [0.239, 10.693, 8.557], [6.057, 1.413, 6.483], [2.413, 0.978, 14.235], [13.351, 2.614, 3.973], [8.192, 11.766, 4.769]], "Sb": [[3.841, 11.421, 9.337], [3.639, 13.705, 6.605], [13.737, 5.313, 0.992], [10.196, 10.481, 7.102], [12.939, 5.413, 5.955], [0.759, 11.572, 1.25], [7.84, 2.792, 3.458], [3.908, 6.533, 14.2], [14.438, 7.591, 10.505], [1.01, 3.778, 12.674], [6.166, 13.587, 2.869], [8.302, 2.432, 14.521]], "Se": [[3.4, 7.97, 12.134], [2.933, 5.509, 2.661], [6.414, 3.624, 7.294], [12.857, 5.533, 9.989], [11.433, 14.476, 0.241], [1.853, 10.341, 6.836], [8.603, 12.694, 2.638], [12.02, 1.057, 5.26], [0.316, 0.482, 13.183], [13.037, 1.444, 7.32], [7.57, 6.956, 7.71], [3.939, 14.504, 12.742], [11.128, 7.856, 2.864], [1.66, 6.875, 8.744], [13.339, 11.589, 12.83], [0.148, 7.033, 4.921], [14.482, 9.02, 1.19], [7.073, 8.902, 0.944], [8.877, 9.544, 5.064], [7.858, 4.17, 10.787], [3.188, 4.122, 11.323], [4.735, 9.044, 8.796], [8.059, 0.349, 12.914], [14.303, 3.681, 9.825], [13.235, 12.446, 8.19], [8.386, 10.628, 8.982], [9.552, 5.471, 0.64], [2.36, 10.903, 3.258], [4.102, 1.324, 5.161], [9.756, 11.738, 12.907], [5.236, 11.377, 11.548], [6.257, 5.506, 13.892], [12.402, 3.539, 14.115], [2.935, 3.447, 7.619], [7.884, 0.759, 5.118], [4.141, 8.07, 5.279], [6.005, 12.187, 0.608], [1.992, 0.086, 8.516], [2.499, 10.979, 13.987], [5.82, 11.791, 4.818], [0.562, 6.254, 13.463], [5.664, 14.329, 8.148], [3.55, 5.515, 6.4], [10.356, 7.238, 9.945], [13.158, 9.005, 8.726], [0.77, 3.18, 5.293], [2.766, 14.149, 1.62], [7.275, 7.987, 11.612], [14.437, 1.442, 2.228], [6.824, 6.055, 3.337], [0.733, 13.709, 5.034], [11.471, 11.301, 1.625], [11.654, 0.121, 10.919], [1.553, 10.876, 10.514], [4.785, 8.593, 1.325], [8.694, 0.862, 9.085], [9.968, 3.538, 11.582], [13.12, 10.407, 4.831], [11.964, 4.486, 3.638], [10.259, 3.92, 7.697], [9.492, 12.887, 6.423], [2.627, 3.236, 0.215], [6.213, 2.048, 1.52], [9.752, 1.743, 2.073], [11.244, 8.244, 13.332], [11.049, 7.21, 6.084]]}}, "structure_relaxed_by_dft": {"cubic_cell_side_angstrom": 14.606, "positions_angstrom": {"Ge": [[4.627, 6.992, 3.395], [11.451, 10.604, 14.086], [5.25, 9.054, 11.1], [7.482, 6.392, 1.209], [11.452, 6.943, 0.773], [1.758, 5.388, 4.786], [3.809, 12.707, 14.507], [9.857, 6.263, 7.893], [8.27, 3.173, 8.668], [12.679, 9.604, 2.701], [1.912, 4.643, 9.387], [11.649, 13.33, 12.844], [9.562, 1.24, 11.311], [13.412, 1.558, 0.146], [14.595, 14.199, 7.261], [0.718, 11.324, 4.988], [8.342, 8.432, 9.545], [0.202, 10.763, 8.624], [6.027, 1.49, 6.448], [2.461, 0.884, 14.222], [13.365, 2.769, 3.949], [8.197, 11.874, 4.726]], "Sb": [[3.841, 11.506, 9.37], [3.577, 13.841, 6.542], [13.735, 5.4, 0.944], [10.214, 10.556, 7.093], [13.015, 5.538, 6.042], [0.69, 11.502, 1.279], [8.458, 2.921, 3.656], [3.976, 6.663, 14.286], [14.553, 7.616, 10.56], [1.122, 3.796, 12.831], [6.203, 13.727, 2.74], [9.306, 2.102, 0.209]], "Se": [[3.431, 7.902, 12.1], [2.814, 5.593, 2.629], [6.429, 3.692, 7.282], [12.919, 5.622, 9.953], [11.664, 14.563, 0.306], [1.785, 10.356, 6.875], [8.606, 12.743, 2.559], [12.077, 1.161, 5.2], [0.31, 0.571, 13.182], [13.093, 1.447, 7.3], [7.621, 7.052, 7.713], [3.807, 14.269, 12.701], [11.011, 7.936, 2.862], [1.648, 6.883, 8.736], [13.299, 11.601, 12.888], [0.159, 7.128, 4.981], [14.414, 8.954, 1.267], [7.258, 8.78, 1.155], [8.806, 9.633, 5.095], [7.862, 4.213, 10.759], [3.184, 4.116, 11.324], [4.728, 9.119, 8.793], [8.17, 0.418, 13.022], [14.344, 3.755, 10.062], [13.263, 12.512, 8.237], [8.441, 10.705, 9.022], [9.597, 5.345, 0.794], [2.271, 10.865, 3.298], [4.078, 1.386, 5.109], [9.728, 11.967, 13.16], [5.239, 11.386, 11.587], [6.27, 5.549, 13.951], [12.463, 3.642, 14.063], [2.899, 3.427, 7.655], [7.902, 0.839, 5.15], [4.134, 8.058, 5.307], [5.954, 12.148, 0.623], [1.942, 0.066, 8.47], [2.459, 10.775, 14.159], [5.818, 12.031, 4.745], [0.603, 6.298, 13.559], [5.597, 14.474, 8.106], [3.539, 5.456, 6.394], [10.36, 7.235, 10.012], [13.191, 9.09, 8.883], [0.726, 3.24, 5.282], [2.674, 14.077, 1.543], [7.273, 7.996, 11.607], [0.036, 1.899, 2.13], [6.722, 5.832, 3.399], [0.605, 13.719, 4.996], [11.547, 11.41, 1.713], [11.708, 0.171, 11.003], [1.566, 10.936, 10.547], [4.939, 8.61, 1.42], [8.712, 0.883, 9.104], [9.967, 3.598, 11.577], [13.109, 10.385, 4.919], [12.005, 4.668, 3.719], [10.291, 3.954, 7.672], [9.54, 12.96, 6.375], [2.971, 3.092, 0.108], [7.052, 2.382, 1.505], [10.354, 1.529, 2.611], [10.966, 8.367, 13.508], [11.092, 7.287, 6.161]]}}, "run_times": ["melt and quench on a learned NEP in LAMMPS, and an anneal on PET-MAD-S 1.6, 6 runs (100 atoms): 985 to 1,060 s each on 4 vCPUs (AMD EPYC).", "r²SCAN+rVV10 relaxation in VASP, 6 runs (100 atoms): 434 to 965 s each on 16 vCPUs (AMD EPYC).", "r²SCAN response to a field in VASP, 3 runs (100 atoms): 1,310 to 2,945 s each on 16 vCPUs (AMD EPYC, Intel Xeon).", "r²SCAN+rVV10 force constants in VASP, 3 runs (100 atoms): 509 to 979 s each on 16 vCPUs (AMD EPYC).", "r²SCAN+rVV10 elastic constants in VASP, 5 runs (100 atoms): 884 to 2,515 s each on 16 vCPUs (AMD EPYC, Intel Xeon).", "HSE06 levels in VASP, 4 runs (100 atoms): 194 to 315 s each on 16 vCPUs (AMD EPYC).", "r²SCAN optical spectrum in VASP, 4 runs (100 atoms): 426 to 662 s each on 16 vCPUs (AMD EPYC, Intel Xeon).", "r²SCAN+rVV10 elastic constants in VASP, with no result: 1,836 s on 16 vCPUs (AMD EPYC).", "r²SCAN response to a field in VASP, with no result: 8,294 s on 16 vCPUs (AMD EPYC)."]}